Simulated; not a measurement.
{"formula": "Ba2Zn2Ge", "space_group": "C2/m", "property": "magnetic ground state among collinear orders", "method": {"name": "r²SCAN", "program": "dft", "known_error": "On metals with no moment on V to Ni or in an f shell in our tests, it told rightly whether a magnet has a net moment or is an antiferromagnet in 4 of 7, gave moments to 7 of 18 that have no magnetic order, and made weak magnets' moments several times too large. Its competing phases and elements may have used any of our builds. Put on one zero, their energies agreed within 0.13 meV per atom in nine of ten, but about one magnetic run in fifty ended in another state."}, "caution": "Some of these results are doubtful; see the notes after them.", "structure": {"cell": {"a": 12.467, "b": 4.414, "c": 12.209, "beta": 112.71}, "sites": [["Ba", "4i", 0.0958, 0, 0.3957], ["Ba", "4i", 0.3029, 0, 0.869], ["Zn", "4i", 0.0343, 0, 0.9097], ["Zn", "4i", 0.3751, 0, 0.3623], ["Ge", "4i", 0.4317, 0, 0.1785]], "relaxed_in": "r²SCAN", "starting_structure": "a calculated one from the Alexandria database"}, "values": {"magnetic_order": "ferromagnetic", "kind_of_order_is_decided_in_this_method": false, "net_moment_μB_per_formula_unit": 0.18, "magnetisation_T": 0.013, "spin_polarisation_at_fermi_level_percent": -12}, "ground_state": {"method": "r²SCAN", "program": "dft", "energy_above_hull_meV_per_atom": 75}, "notes_on_the_results": {"notes": ["The polarisation is averaged over about 0.1 eV, and is negative since it favours the minority spin.", "The magnetic order is undecided, since a rougher run with opposed spins, which are slight within the atomic spheres, ended near or below parallel spins and wasn't followed up. The values are for the lowest of the other states. The moment lies between the atoms. DFT often gives a metal weak moments that the real one lacks, so this one's may not be real.", "No state is clearly lower than this one, of those found from seven collinear starts. One rougher run, whose opposed spins are slight within the atomic spheres, ended 0.8 meV per magnetic atom above parallel spins, and isn't counted among the other states. The atoms that count as magnetic here are half of the Zn."]}}